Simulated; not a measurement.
{"formula": "TeSe2", "space_group": "R-3m", "property": "point defect", "of": {"defect": "Se vacancy"}, "method": {"name": "HSE06 supercell at one k-point, with the atoms held where r²SCAN+rVV10 left them after a search in PBEsol, and corrected for its size", "program": "VASP 6.6.1, with our DFT code for the band gap and the permittivities, and pydefect 0.10.1 for the correction", "known_error": "Seven anion vacancies' levels were 0.5 eV from measured ones on average."}, "notes": ["Charges from +2 to 0 were calculated, in a supercell of 48 atoms whose images lie 11.0 Å apart. There, at one mean-value k-point, away from Γ, VASP relaxed seven defect structures with PBEsol, and then, with r²SCAN+rVV10, the best at each charge that the defect held. A relaxation stops, often at its first step in the second functional, once it is predicted to gain under 4 meV more in the first or 8 meV in the second, and that gain is counted. One that runs out of steps may have up to 50 meV left. The size correction (after Kumagai and Oba) uses a static permittivity of 10 to 165 by axis, from our DFT code's perturbation theory with r²SCAN. That functional gives this crystal a direct gap of only 0.25 eV, so the permittivity is a rough one, from a coarse k-mesh that avoids the points of high symmetry.", "The remaining notes are on the crystal's structure and ground state.", "The ground state's two gaps alone don't show whether spin–orbit coupling has inverted the bands.", "With spin–orbit coupling a gap in r²SCAN+rVV10 is usually too narrow, unless the bands are inverted, so it needn't be nearer the real one than the gap without."], "caution": "Some of these results are doubtful; see the notes after them.", "values": {"host_band_gap_eV": 0.41}, "structure": {"cell": {"a": 3.937, "c": 18.792}, "sites": [["Te", "3a", 0, 0, 0], ["Se", "6c", 0, 0, 0.2448]], "relaxed_in": "r²SCAN+rVV10", "starting_structure": "a calculated one from the Alexandria database"}, "ground_state": {"method": "r²SCAN+rVV10", "program": "our DFT code", "energy_above_hull_meV_per_atom": 19, "magnetic_order": "none"}, "notes_on_the_results": {"notes": ["VASP then ran HSE06 on three of the defect's structures and on the perfect cell, with the atoms held. Those are the states that were stable in r²SCAN or might become so, and the hybrid hasn't tested any other charge. The valence-band top is the perfect cell's highest level, moved by r²SCAN's step from its k-point to the true top, and the gap of 0.4 eV is HSE06's by our DFT code. These values leave out spin–orbit coupling, which narrows the ground state's gap by 0.12 eV.", "As the Fermi level rises through the gap, the defect's charge seems to go from +2 to +1, then 0. (+2/+1) isn't settled: at a charge of +1, not every starting structure settled in the search for a distortion that traps its electron. (+1/0) isn't settled: at a charge of +1, not every starting structure settled in the search for a distortion that traps its electron. It isn't known whether the defect can turn negative.", "Counting from the valence-band top, the study from r²SCAN+rVV10's energies, in the same gap, has (+2/0) unsettled at 0.31 eV.", "At a charge of +2, its 3 nearest Te (at first 2.82 Å away) move by under 0.05 Å on average.", "These further numbers aren't settled. By HSE06's own states, at +2, +1 and 0, the metastable (+1/0) lies 0.10 eV below the conduction-band bottom, and (+2/+1) lies 0.39 eV inside the conduction band.", "The remaining notes are on the crystal's structure and ground state.", "The crystal lies 19 meV per atom above another structure of this formula, one from the Materials Project in space group C2, whose strongest bonds, judged by their lengths, form chains.", "In r²SCAN+rVV10, a gap as narrow as this crystal's is often half the real one, or less."]}, "run_times": {"this_property": ["Our DFT code, r²SCAN single point, 2 runs (3 atoms): 6 s (108 k-points) and 6 s (500 k-points) on 4 vCPUs (AMD EPYC).", "Our DFT code, r²SCAN single point with band energies, 5 runs (3 atoms, 256 k-points): from 5 s (bands at 15 k-points) to 9 s (bands at 156 k-points) on 4 vCPUs (AMD EPYC), summing to 31 s.", "Our DFT code, HSE06 single point with band energies, 2 runs (3 atoms, 196 k-points, bands at 3 k-points): 26 to 27 s each on 16 vCPUs (AMD EPYC).", "Our DFT code, r²SCAN DFPT permittivity and Born charges with their ground state (3 atoms, 108 k-points): 91 s on 4 vCPUs (AMD EPYC).", "Our DFT code, r²SCAN DFPT Γ-point phonons with their ground state (3 atoms, 108 k-points): 2.6 min on 4 vCPUs (AMD EPYC).", "pydefect, finite-size charge corrections, 8 runs: 2 to 4 s each on 4 vCPUs, summing to 24 s.", "Its runs, timed or not, include those on the perfect crystal, and the semilocal search for the defect's structures."]}}